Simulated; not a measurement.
{"series": "RuCl3*, on the clean faces of conductors", "what_changes": "the face", "about": "These values are gathered from the members' own records, and the series may have further members that aren't given here. A pair of members is compared in the methods that have both. The methods disagree on it if two put it in opposite orders, each by more than any stated margin, and it's otherwise too close to tell if one is within that margin. Signs are counted likewise. A percentage is null where the mean size is within the margin. Agreement between methods doesn't show that they're right.", "quantities": [{"quantity": "the energy of RuCl3(g) → RuCl3*, in eV", "methods_and_checks": ["Plane-wave PAW DFT. rev-vdW-DF2 made the structures and vibrations, from starts that learned potentials proposed, and r²SCAN+rVV10, optB88-vdW and RPBE are single points on those structures. optB88-vdW is close kin to rev-vdW-DF2, so their agreement shows little, and RPBE has no dispersion, so it binds large fragments too weakly. A star marks what is adsorbed. Each fragment is alone in its cell on a clean face, where a film that grows is crowded and rough. Energies are electronic, with no zero-point energy unless they say so. Against 9 binding energies of H, O and small molecules on Ru, Rh and Ir, derived from measurements, the mean absolute error was 0.33 eV (29% of the mean size) in rev-vdW-DF2, 0.49 (43%) in r²SCAN+rVV10, 0.33 (29%) in optB88-vdW and 0.29 (25%) in RPBE. In rev-vdW-DF2, all of them were too strong. RPBE's error is mostly that of NH₃ and two alkanes, which it binds too weakly or not at all. In rev-vdW-DF2, 7 differences between them of over 0.2 eV (0.61 on average) were 25% off, and 100% had the right sign. So rev-vdW-DF2 missed our pass mark (0.2 eV and 25%, with differences under 50% off and 85% right in sign). Trends between faces are barely tested. No measured case had a halogen, a precursor or a large ligand, or was on Mo or a compound. In all 26 whole reactions that were checked against tabulated enthalpies (of metal halides, carbonyls and RuO₄), all four methods put the way from the gaseous precursor to the film too far uphill, by a mean 1.6 to 1.9 eV a molecule (47% to 57% of the mean size). Their spread doesn't show this error, and how it's shared among the steps is unknown."], "members": [{"member": "CsCl-type RuSi(110)", "rev-vdW-DF2": -4.37, "r²SCAN+rVV10": -4.23, "optB88-vdW": -4.28, "RPBE": -2.78}, {"member": "Ru(0001)", "note": "In DFT 3 of its 5 starts didn't stay whole, and the lowest of those became RuCl2* + Cl*, so this minimum may be a high and short-lived one, whose energy is no guide to how strongly the face binds it.", "rev-vdW-DF2": -5.29, "r²SCAN+rVV10": -5.27, "optB88-vdW": -5.16, "RPBE": -3.31}, {"member": "RuAl(100)", "note": "It is 0.34 eV higher in rev-vdW-DF2 in the lowest pose found with no bond past the usual limit. In DFT 1 of its 4 starts didn't stay whole, and the lowest of those became RuCl2* + Cl*, so this minimum may be a high and short-lived one, whose energy is no guide to how strongly the face binds it.", "rev-vdW-DF2": -5.93, "r²SCAN+rVV10": -5.59, "optB88-vdW": -6.0, "RPBE": -4.74}, {"member": "RuAl(110)", "note": "In DFT 1 of its 7 starts didn't stay whole, and the lowest of those became RuCl2* + Cl*, so this minimum may be a high and short-lived one, whose energy is no guide to how strongly the face binds it.", "rev-vdW-DF2": -4.99, "r²SCAN+rVV10": -4.97, "optB88-vdW": -4.85, "RPBE": -3.15}], "agreement": {"margin": 0.05, "all methods but RPBE": {"on_each_member's_sign": {"agree": 4, "disagree": 0}, "on_each_pair's_order": {"agree": 6, "disagree": 0}}, "all methods": {"on_each_member's_sign": {"agree": 4, "disagree": 0}, "on_each_pair's_order": {"agree": 6, "disagree": 0}}, "r²SCAN+rVV10 against rev-vdW-DF2": {"on_each_member's_sign": {"agree": 4, "disagree": 0}, "on_each_pair's_order": {"agree": 6, "disagree": 0}, "mean_difference": 0.13, "mean_absolute_difference_as_percent_of_the_mean_size": 2.5, "mean_absolute_difference_in_changes_between_members_as_percent_of_their_mean_size": 21.7}, "optB88-vdW against rev-vdW-DF2": {"on_each_member's_sign": {"agree": 4, "disagree": 0}, "on_each_pair's_order": {"agree": 6, "disagree": 0}, "mean_difference": 0.0725, "mean_absolute_difference_as_percent_of_the_mean_size": 2.1, "mean_absolute_difference_in_changes_between_members_as_percent_of_their_mean_size": 13.5}, "RPBE against rev-vdW-DF2": {"on_each_member's_sign": {"agree": 4, "disagree": 0}, "on_each_pair's_order": {"agree": 6, "disagree": 0}, "mean_difference": 1.65, "mean_absolute_difference_as_percent_of_the_mean_size": 32.1, "mean_absolute_difference_in_changes_between_members_as_percent_of_their_mean_size": 52.6}}}]}